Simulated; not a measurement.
{"material": "amorphous Zn₆₆In₁₇W₁₇ oxide", "family": "amorphous oxide semiconductors", "design": {"base": "Zn", "second": "W", "second_percent": 17, "third": "In", "third_percent": 17, "fourth": null, "fourth_percent": 0}, "nominal_atomic_percent": {"In": 7.01, "O": 58.76, "W": 7.01, "Zn": 27.22}, "method": "One cell of this glass, which learned potentials quenched from the melt and DFT then relaxed. One cell's values scatter about the glass's. Springs kept the hot anions from pairing. So fast a quench leaves more disorder than a real glass has, and the composition may really crystallise or unmix. VASP then calculated the cells in r²SCAN+rVV10 at one k-point, without spin. A cell counts as relaxed if no force is over 0.15 eV/Å. A learned potential proposes how the ions follow a strain or a field, and directions in which it slides are pinned. That can leave one cell's modulus a fifth too high. The moduli are Voigt's averages, an upper bound. Neighbours are counted within 1.32 times the cation's usual distance to its three nearest anions, and their means are over the cations. The mean bond length averages each kind of bond's median. The formation energy is from the elements' crystals and molecules, whose runs had their own cutoff and k-meshes, with no correction. The electrons' responses are plain r²SCAN's. ε∞ is from our DFT code, by perturbation theory on a 3×3×3 mesh, with the cells as VASP had relaxed them. The ions' part of κ is VASP's, with Born charges from a finite field at one k-point. The spectrum is VASP's, of independent electrons on a 3×3×3 mesh, with the empty bands raised by HSE06's shift. Tauc's line is fitted where α is 30,000 to 200,000 per cm, and no gap is given where it ends well below the cells' lowest transitions. The index is at 633 nm, from our DFT code's ε∞, with that spectrum's dispersion.", "check_against_measurements": {"summary": "Against measurements on dense films and bulk glasses of oxides and oxynitrides, this method's mean error, and its root-mean-square error in a change, were: density 1% low and 5% (45 cases); Young's modulus 18% low and 21% (29 cases); index 1% high and 3% (34 cases); dielectric constant κ 3% low and 37% (76 cases); Tauc gap 13% low and 23% (31 cases, and 1 with no value). Over amorphous materials of all sorts, they were 1% high and 2% for 50 bond lengths, and 1% high and 13% for 53 coordination numbers. No formation energy or thermal conductivity was compared. Those cases had ε∞ from VASP's finite field at one k-point, so the index and κ with our DFT code's ε∞ haven't been compared with measurements.", "properties": {"density": {"bar": "met", "least_change_taken_as_resolved": "12%"}, "Young's modulus": {"bar": "missed, with an error in a change of 21% (23% among films), against a bar of 11% and 64% for predicting no change", "least_change_taken_as_resolved": "26%"}, "refractive index": {"bar": "missed, with an error in a change of 4.1% among films, against a bar of 3.5% and 19% for predicting no change", "least_change_taken_as_resolved": "7%"}, "dielectric constant κ": {"bar": "missed, with an error in a change of 37% (45% among films), against a bar of 15% and 90% for predicting no change", "least_change_taken_as_resolved": "57%"}, "mean bond length": {"bar": "missed, with an error in a change of 2.7% among films, against a bar of 2% and 22% for predicting no change", "least_change_taken_as_resolved": "4%"}, "mean coordination number": {"bar": "missed, with an error in a change of 13% (15% among films), against a bar of 10% and 69% for predicting no change", "least_change_taken_as_resolved": "17%"}}}, "atoms_in_the_cell": {"In": 6, "O": 57, "W": 7, "Zn": 27}, "density_g_per_cm3": 6.12, "youngs_modulus_gpa": 75.134, "mean_coordination": 4.6, "mean_bond_length_angstrom": 1.981, "formation_energy_ev_per_atom": -1.799, "static_dielectric_constant": 13.252, "refractive_index": 2.048, "tauc_gap_ev": 3.228, "bulk_modulus_gpa": 83.089, "shear_modulus_gpa": 27.842, "electronic_dielectric_constant": 4.007, "hse06_gap_between_levels_at_gamma_ev": 3.146, "failures": [], "structure_from_the_learned_potential": {"cubic_cell_side_angstrom": 10.843, "positions_angstrom": {"In": [[7.849, 9.894, 6.542], [9.603, 4.516, 7.614], [8.995, 3.052, 2.282], [2.248, 6.937, 5.348], [7.162, 8.471, 3.553], [4.63, 10.384, 4.78]], "O": [[6.164, 0.304, 7.286], [1.784, 4.191, 3.361], [7.309, 7.953, 7.143], [3.441, 10.72, 6.407], [6.068, 9.03, 5.338], [2.283, 7.261, 3.262], [0.02, 4.446, 9.47], [8.66, 5.292, 5.885], [2.995, 8.519, 0.892], [8.675, 0.825, 7.361], [1.445, 6.523, 9.259], [1.188, 0.493, 7.632], [0.233, 9.759, 2.264], [4.699, 8.608, 8.04], [9.845, 6.553, 8.18], [5.24, 2.826, 7.786], [5.475, 6.843, 10.624], [3.435, 4.778, 8.715], [5.251, 4.025, 4.917], [3.61, 0.404, 9.671], [5.552, 5.888, 7.608], [5.41, 0.418, 0.767], [9.032, 3.817, 0.367], [10.659, 0.421, 5.359], [5.968, 0.897, 3.863], [7.006, 1.528, 9.598], [1.643, 9.614, 4.832], [8.405, 9.924, 4.462], [0.362, 8.827, 9.709], [9.906, 7.764, 3.927], [2.426, 5.179, 0.571], [0.305, 5.936, 5.295], [8.668, 2.076, 4.017], [9.869, 9.217, 7.421], [8.203, 8.524, 1.673], [7.41, 2.648, 6.153], [2.119, 1.841, 5.052], [3.765, 2.566, 1.574], [6.941, 9.257, 10.151], [5.539, 3.739, 10.535], [4.346, 7.266, 5.542], [2.795, 4.927, 5.832], [1.941, 2.91, 9.959], [7.622, 6.53, 3.95], [8.16, 6.655, 10.655], [7.991, 3.534, 8.455], [3.639, 10.373, 2.989], [8.509, 0.806, 1.459], [0.155, 6.691, 1.066], [0.17, 2.272, 1.617], [5.785, 8.175, 1.954], [1.493, 7.957, 7.023], [9.792, 4.906, 3.133], [4.634, 5.535, 2.636], [10.777, 0.831, 10.077], [6.874, 3.666, 2.571], [10.704, 3.221, 6.483]], "W": [[6.912, 7.824, 0.354], [9.5, 6.03, 4.485], [6.847, 2.044, 7.749], [0.111, 7.946, 8.154], [1.975, 4.775, 9.748], [5.539, 7.575, 6.9], [1.607, 0.344, 5.84]], "Zn": [[5.189, 5.323, 9.481], [10.143, 0.217, 8.382], [10.045, 8.133, 1.881], [4.079, 9.97, 0.433], [1.821, 1.021, 9.43], [9.436, 1.951, 5.772], [6.628, 2.711, 4.361], [3.602, 4.509, 3.99], [1.934, 2.796, 2.006], [10.606, 2.732, 10.521], [2.096, 9.232, 2.795], [10.435, 0.385, 1.183], [5.177, 4.016, 1.573], [1.533, 7.725, 0.02], [1.269, 5.775, 2.401], [10.381, 9.719, 4.178], [1.233, 3.831, 5.314], [4.667, 1.113, 2.428], [9.773, 5.607, 10.81], [7.237, 0.214, 0.161], [6.276, 5.246, 3.744], [4.457, 4.342, 6.709], [7.849, 0.499, 3.248], [4.619, 1.951, 10.501], [7.425, 3.38, 10.338], [4.012, 7.216, 2.002], [4.439, 10.596, 8.068]]}}, "structure_relaxed_by_dft": {"cubic_cell_side_angstrom": 10.808, "positions_angstrom": {"In": [[7.834, 9.856, 6.534], [9.557, 4.507, 7.584], [8.97, 3.046, 2.268], [2.209, 6.956, 5.335], [7.139, 8.454, 3.532], [4.616, 10.326, 4.778]], "O": [[6.143, 0.294, 7.233], [1.774, 4.156, 3.36], [7.291, 7.93, 7.144], [3.437, 10.667, 6.404], [6.052, 8.962, 5.324], [2.265, 7.225, 3.243], [0.024, 4.409, 9.416], [8.603, 5.235, 5.852], [2.991, 8.496, 0.889], [8.639, 0.834, 7.337], [1.409, 6.507, 9.241], [1.174, 0.484, 7.616], [0.239, 9.722, 2.263], [4.679, 8.56, 8.038], [9.775, 6.535, 8.166], [5.184, 2.794, 7.74], [5.437, 6.859, 10.562], [3.414, 4.79, 8.659], [5.235, 4.014, 4.888], [3.606, 0.391, 9.661], [5.549, 5.853, 7.543], [5.427, 0.42, 0.772], [9.001, 3.811, 0.36], [10.651, 0.427, 5.304], [5.955, 0.874, 3.872], [6.965, 1.529, 9.566], [1.662, 9.552, 4.833], [8.374, 9.893, 4.457], [0.321, 8.807, 9.731], [9.877, 7.737, 3.916], [2.417, 5.147, 0.584], [0.286, 5.928, 5.317], [8.644, 2.084, 4.01], [9.827, 9.196, 7.41], [8.175, 8.528, 1.661], [7.39, 2.662, 6.136], [2.151, 1.851, 5.068], [3.756, 2.549, 1.558], [6.967, 9.241, 10.076], [5.5, 3.751, 10.477], [4.293, 7.278, 5.518], [2.778, 4.939, 5.811], [1.962, 2.895, 9.909], [7.6, 6.515, 3.927], [8.13, 6.621, 10.633], [7.955, 3.526, 8.434], [3.648, 10.332, 2.97], [8.498, 0.831, 1.454], [0.148, 6.657, 1.062], [0.17, 2.268, 1.608], [5.77, 8.163, 1.928], [1.483, 7.939, 7.041], [9.786, 4.887, 3.109], [4.624, 5.524, 2.621], [10.745, 0.821, 10.053], [6.852, 3.646, 2.538], [10.689, 3.201, 6.497]], "W": [[6.892, 7.814, 0.333], [9.46, 6.003, 4.471], [6.815, 2.042, 7.72], [0.096, 7.92, 8.169], [1.967, 4.755, 9.712], [5.52, 7.557, 6.863], [1.62, 0.341, 5.838]], "Zn": [[5.17, 5.338, 9.421], [10.091, 0.221, 8.369], [10.01, 8.102, 1.864], [4.093, 9.937, 0.465], [1.821, 1.001, 9.406], [9.422, 1.95, 5.749], [6.604, 2.699, 4.349], [3.582, 4.52, 3.984], [1.933, 2.78, 1.994], [10.556, 2.718, 10.471], [2.095, 9.201, 2.788], [10.42, 0.374, 1.185], [5.138, 4.012, 1.55], [1.527, 7.704, 0.041], [1.261, 5.73, 2.385], [10.353, 9.666, 4.174], [1.241, 3.805, 5.311], [4.674, 1.121, 2.425], [9.75, 5.589, 10.757], [7.247, 0.211, 0.149], [6.265, 5.227, 3.715], [4.426, 4.325, 6.686], [7.832, 0.499, 3.237], [4.616, 1.948, 10.457], [7.382, 3.395, 10.316], [3.994, 7.196, 1.993], [4.446, 10.547, 8.07]]}}, "run_times": ["r²SCAN response to a field in our DFT code, 4 runs (97 to 104 atoms): 28 to 32 s each on one H100."]}